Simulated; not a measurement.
{"formula": "BaPt6Sb4", "space_group": "I-42m", "property": "plasma frequency and Fermi velocity", "method": {"name": "r²SCAN", "program": "The DFT code and BoltzTraP2 26.3.1", "known_error": "In our tests on 28 metals, its plasma frequencies missed the measured ones by 13% in the median and were mostly too high, most of all in the magnets Fe and FeSn, at 1.7 and 2.6 times the measured."}, "notes": ["BoltzTraP2 interpolated the bands from 196 irreducible k-points. The sums over the Fermi surface are at 300 K, without spin–orbit coupling. The plasma frequency is Drude's, unscreened. All electrons are taken to have one mean free path λ, which isn't calculated. Correlations that make electrons heavier are left out."], "values": {"plasma_frequency_eV": 3.31, "rms_fermi_velocity_1e5_m_per_s": 4.69, "resistivity_times_mean_free_path_1e-16_ohm_m2": 22.8, "lowest_plasma_frequency_eV": 3.1, "highest_plasma_frequency_eV": 3.69, "resistivity_times_mean_free_path_along_best_axis_1e-16_ohm_m2": 19.0, "resistivity_times_mean_free_path_along_worst_axis_1e-16_ohm_m2": 25.4}, "structure": {"cell": {"a": 7.017, "c": 9.811}, "sites": [["Ba", "2a", 0, 0, 0], ["Pt", "4c", 0, 0.5, 0], ["Pt", "8i", 0.1627, 0.1627, 0.3849], ["Sb", "8i", 0.2059, 0.2059, 0.6583]], "relaxed_in": "r²SCAN", "starting_structure": "a calculated one from the Alexandria database"}, "ground_state": {"method": "r²SCAN", "program": "dft", "energy_above_hull_meV_per_atom": 106, "magnetic_order": "none"}, "notes_on_the_results": {"notes": ["The plasma frequency is 3.10 eV in the ab plane and 3.69 along c, with a root mean square of 3.31. On their own k-mesh, these sums have 0.42 states per eV and atom at the Fermi level.", "The resistivity times λ is 25.4 × 10⁻¹⁶ Ω m² in the ab plane and 19.0 along c, with a harmonic mean of 22.8."]}, "run_times": {"this_property": ["r²SCAN single point with band energies (11 atoms, 192 k-points, bands at 40 k-points): 45 s on 4 vCPUs (Intel Xeon).", "r²SCAN single point with band energies, 4 runs (11 atoms, 192 k-points): from 25 s (bands at 102 k-points) to 85 s (bands at 320 k-points) on 16 vCPUs (Intel Xeon), summing to 3.8 min.", "BoltzTraP2, band interpolation and Boltzmann transport, 3 runs (11 atoms): from 4 s (6 bands, 40 irreducible k-points) to 5 s (7 bands, 196 irreducible k-points) on 4 vCPUs (Intel Xeon), summing to 13 s.", "Together these used 64 vCPU-minutes."]}}